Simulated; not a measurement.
{"formula": "HoRh", "space_group": "Pm-3m", "property": "relaxed structure and ground state", "method": {"name": "r²SCAN+D3", "program": "our DFT code", "in_general": "The crystal is relaxed with density functional theory in our DFT code, a plane-wave PAW code, using r²SCAN+D3, with spin. That is r²SCAN, a meta-GGA functional, with the D3(BJ) correction for dispersion forces. DFT starts from a learned potential's guess (PET-MAD or PET-OMat) where that lies near the starting structure, and from the starting structure too where the guess goes far. A few collinear magnetic orders are tried wherever a moment survives, and the relaxation keeps the starting symmetry unless such an order lowers it. All this is at 0 K, for perfectly ordered crystals, without zero-point energy, spin–orbit coupling or a Hubbard U. D3 adds an attraction between pairs of atoms, whose strength goes by their elements and their numbers of neighbours. It is used with Becke–Johnson damping and without its three-body term. D4 has one, but its pair terms differ too, since they depend on charges and have other fitted numbers. In the binding between layers, chains or molecules, that difference outweighed the triples in about half of 38 crystals that we compared. For some elements the pairs' strength can change abruptly with the number of neighbours, which put steps of up to 75 meV per atom in the energies of their measured crystals as we scaled the cells. Such steps turned up with Cr, Mn, Fe, Co, Ni, Ge, Mo, Tc, Ru, Pd, In, Sn, W, Re, Tl and Pb, though seldom with some of them.", "caveats": ["Holding 4f in the core leaves false steps in formation energy. Beyond La's own error against measurement, our sesquioxides in plain r²SCAN are bound too weakly by 0.4 eV for each Pr, 0.25 for Nd and 0.1 for Sm, and too strongly by up to 0.1 for Tb to Er and 0.2 for Tm.", "The steps are smaller in alloys. The energy above competing phases mostly cancels these steps. A frozen 4f shell overstates the lanthanides' contraction. In our r²SCAN tests against measured cells, insulators' volumes were typically 2% too large with Pr or Nd and 1 to 2% too small with Dy to Tm, against 0.5% too large with Y, La or Lu.", "Our PAW files hold the 4f electrons of Ho in the core, as those of a trivalent ion, so its 4f moments and levels are left out unless a method treats that shell by name."]}, "notes": ["Ho is calculated as trivalent, with its 4f electrons held in the core, so their moment and levels are left out. Its PAW file is pslibrary's, regenerated by Quantum ESPRESSO 7.5's atomic code with an added f projector that was set by agreement with VASP.", "Holding 4f in the core leaves false steps in formation energy. Beyond La's own error against measurement, our sesquioxides in plain r²SCAN are bound too weakly by 0.4 eV for each Pr, 0.25 for Nd and 0.1 for Sm, and too strongly by up to 0.1 for Tb to Er and 0.2 for Tm. Gd's and Lu's, with 4f in the valence, are 0.15 and 0.2 too weak on that scale. The steps are smaller in alloys. The energy above competing phases mostly cancels these steps. A frozen 4f shell overstates the lanthanides' contraction. In our r²SCAN tests against measured cells, insulators' volumes were typically 2% too large with Pr or Nd and 1 to 2% too small with Dy to Tm, against 0.5% too large with Y, La or Lu."], "structure": {"cell": {"a": 3.362}, "sites": [["Ho", "1a", 0, 0, 0], ["Rh", "1b", 0.5, 0.5, 0.5]], "relaxed_in": "r²SCAN+D3", "starting_structure": "a measured one from the Crystallography Open Database", "before_relaxation": {"space_group": "Pm-3m", "cell": {"a": 3.377}, "sites": [["Ho", "1a", 0, 0, 0], ["Rh", "1b", 0.5, 0.5, 0.5]]}}, "values": {"volume_Å3_per_atom": 19.0, "density_g_per_cm3": 11.7, "formation_energy_eV_per_atom": -0.981, "band_gap_eV": 0.0, "magnetic_order_without_4f_moments": "none"}, "measured": ["Measured at an unlisted temperature: a = 3.377 Å (Chamard-Bois et al., Solid State Communications 10, 685, 1972; COD 1523385). The relaxed volume is 1.3% smaller."], "notes_on_the_results": {"notes": ["Relaxed HoRh: space group Pm-3m, 2 atoms in the primitive cell, 19.00 Å³ per atom, 11.70 g/cm³", "Neighbours: Ho has 8 Rh at 2.91 Å and 6 Ho at 3.36 Å. Rh has 8 Ho at 2.91 Å and 6 Rh at 3.36 Å.", "Formation energy: −0.981 eV per atom, from hcp Ho (space group P6_3/mmc, with weak ferromagnetic 5d moments in r²SCAN+D3) and fcc Rh (space group Fm-3m).", "Magnetism: no moments. No lower state came from starting with parallel spins. The first, coarse run had moments, which died in the relaxation. Ho's 4f moment is left out, since its 4f electrons are held in the core.", "Band gap (r²SCAN+D3): none, so it is a metal. The density of states at the Fermi level, averaged over about 0.1 eV, is 0.41 per eV per atom."]}, "run_times": {"this_calculation": ["Our DFT code, r²SCAN+D3 single point, 4 runs (2 atoms): from 1 s (1,458 k-points, light settings) to 4 s (1,458 k-points, spin-polarised, light settings) on 4 vCPUs, summing to 10 s.", "Our DFT code, r²SCAN+D3 relaxation, 3 runs (2 atoms): from 9 s (5,488 k-points, 4 steps) to 26 s (2,916 k-points, spin-polarised, 5 steps) on 4 vCPUs (AMD EPYC), summing to 57 s.", "Our DFT code, r²SCAN+D3 single point with band energies (2 atoms, 1,024 k-points, bands at 190 k-points): 5 s on 4 vCPUs (Intel Xeon).", "s-dftd3, D3 dispersion energies at several volumes (2 atoms): 1 s on 4 vCPUs (AMD EPYC).", "Together these used 4.9 vCPU-minutes."]}}